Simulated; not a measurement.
{"formula": "La4Au3Ge", "space_group": "Pmm2", "property": "surface energy and work function", "of": {"face": "(0 1 1)", "terminations": ["half a plane of Au, with La at 0.24 Å, La at 1.21 Å and Ge at 1.42 Å beneath it as cut", "half a plane of Au, with Au at 0.75 Å, La at 0.96 Å, La at 1.96 Å and Au at 2.17 Å beneath it as cut"]}, "method": {"name": "r²SCAN on a slab", "program": "dft", "known_error": "In our r²SCAN tests on four faces of Fe and Ni, work functions were 0.25 to 1.0 eV too low, and Fe's mean surface energy matched measurement; other magnets' are untested."}, "notes": ["The slab was started in the crystal's magnetic order, and no other was tried at the face.", "The surface stress is rough: in our test on one face of a metal, it went from 0.8 to 1.9 N/m with the mesh and the thickness.", "The cut leaves half of one plane on each side, and a face that ends in a whole plane can have very different values.", "The cut breaks 18.4 La–Au (3.17 to 3.35 Å), 7.8 La–La (3.85 to 4.03 Å), 3.9 La–Ge (3.19 Å), 1.9 Au–Au (3.04 Å) and 1.9 Au–Ge (3.03 Å) bonds per nm², for the two new faces together.", "The slab's two sides differ, so its energy and stress are their means, and any pair of numbers is in the order of the terminations.", "The slab is bare and stoichiometric. A learned potential (PET-OMat) chose its cut and starting positions, from which r²SCAN relaxed it, with its middle held. A reconstruction may have been missed, and no other thickness was tried.", "The values leave out spin–orbit coupling."], "caution": "The crystal's structure or ground state is in some doubt; see the notes after the results.", "values": {"mean_surface_energy_J_per_m2": 1.07, "work_function_eV": [2.78, 3.35], "mean_tensile_surface_stress_averaged_over_directions_N_per_m": 0.4, "outer_atoms_move_out_from_slab_middle_A": [{"Au": -0.15}, {"Au": -0.01}]}, "structure": {"cell": {"a": 4.183, "b": 4.658, "c": 11.426}, "sites": [["La", "1a", 0, 0, 0], ["La", "1b", 0, 0.5, 0.2678], ["La", "1c", 0.5, 0, 0.5019], ["La", "1d", 0.5, 0.5, 0.7777], ["Au", "1a", 0, 0, 0.72], ["Au", "1b", 0, 0.5, 0.5491], ["Au", "1c", 0.5, 0, 0.222], ["Ge", "1d", 0.5, 0.5, 0.0519]], "relaxed_in": "r²SCAN", "starting_structure": "a calculated one from the Alexandria database", "slab": {"atoms": 48, "thickness_A": 12.9, "surface_cell": {"a": 4.18, "b": 24.68, "gamma": 90.0}}}, "ground_state": {"method": "r²SCAN", "program": "dft", "energy_above_hull_meV_per_atom": 32, "magnetic_order": "ferromagnetic", "kind_of_order_is_decided_in_this_method": false}, "notes_on_the_results": {"notes": ["Another cut of this face gives 1.06 J/m², as the mean of its two sides.", "The remaining notes are on the crystal's structure and ground state.", "The magnetic order is undecided, since the lowest states are too close to rank with confidence. DFT often gives a metal weak moments that the real one lacks, so this one's may not be real.", "The moments vanish in a run with spin–orbit coupling, so the magnetic order that is given may exist only without it."]}, "run_times": {"this_property": ["The learned potential PET-OMat, first guess at the structure, which DFT may not use (8 atoms): 8 s on 4 vCPUs (Intel Xeon).", "The learned potential PET-OMat, screening and relaxations of candidate slabs, 3 runs (at most 96 atoms): from 25 s (1 face) to 1.9 min (13 faces) on 16 vCPUs, summing to 3.0 min.", "r²SCAN relaxation in a fixed cell, 6 runs (spin-polarised, cell with vacuum): from 36 s (8 atoms, 72 k-points, 4 steps) to 24 min (48 atoms, 18 k-points, 5 steps) on 16 vCPUs (Intel Xeon), summing to 43 min.", "r²SCAN single point, 9 runs: from 38 s (8 atoms, 936 k-points) to 25 min (48 atoms, 39 k-points, spin-polarised, cell with vacuum) on 16 vCPUs, summing to 55 min.", "r²SCAN single point (8 atoms, 156 k-points, cell with vacuum): 63 s on 4 vCPUs (Intel Xeon).", "Together these used 27 vCPU-hours.", "These runs were for 5 cuts of its faces together."]}}